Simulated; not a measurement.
{"formula": "La4Ru2In5", "space_group": "P2/m", "property": "Bader charges", "method": {"name": "r²SCAN, with Bader's analysis of the density", "program": "our DFT code", "known_error": "In our tests on over 100 crystals, our DFT code's and VASP's mean charges of an element differed by 0.01 e in the median, and by about 0.3 e at most, in perchlorates, where our DFT code's match a calculation with all the electrons."}, "notes": ["Sites are numbered by element in the order of the structure's list, and are given only where an element's atoms differ by 0.05 e or more.", "A Bader charge is not an oxidation state: in a salt it's usually smaller, and in an alloy it also counts how the atoms share the space.", "Our own script averages the atoms' charges, and gives any maximum of the density on a bond between two like atoms of a non-metal or metalloid to those atoms.", "Electrons between the atoms, as in an electride, count as an atom's unless the density has a maximum there."], "structure": {"cell": {"a": 7.89, "b": 3.904, "c": 9.76, "beta": 93.24}, "sites": [["La", "2m", 0.2875, 0, 0.5525], ["La", "2m", 0.3311, 0, 0.156], ["Ru", "2n", 0.4172, 0.5, 0.3483], ["In", "1b", 0, 0.5, 0], ["In", "2n", 0.0485, 0.5, 0.3243], ["In", "2n", 0.3137, 0.5, 0.8413]], "relaxed_in": "r²SCAN", "starting_structure": "a calculated one from the Alexandria database"}, "values": {"mean_charges_e": {"La": 1.26, "Ru": -1.28, "In": -0.49}, "charges_of_unlike_sites_e": {"La1": 1.3, "La2": 1.21, "In1": -0.41, "In2": -0.52, "In3": -0.51}, "mean_basin_volumes_Å3": {"La": 23.7, "Ru": 23.7, "In": 31.6}}, "ground_state": {"method": "r²SCAN", "program": "our DFT code", "energy_above_hull_meV_per_atom": 114, "magnetic_order": "none"}, "run_times": {"this_property": ["Our DFT code, r²SCAN single point with Bader charges (11 atoms, 300 k-points): 16 s on 16 vCPUs (AMD EPYC)."]}}